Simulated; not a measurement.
{"formula": "Hf3Ni4Sb2As2", "space_group": "I-42m", "property": "spin–orbit splittings at the band edges", "method": {"name": "r²SCAN with spin–orbit coupling", "program": "dft", "known_error": "In our tests on 11 semiconductors with no atom heavier than tellurium, r²SCAN's split-off energies were typically 5% under the measured ones (in Carrier and Wei, arXiv:cond-mat/0403409), while its gaps are usually too narrow, and its spin splittings have had only one test against measurement (Sakano et al., arXiv:1205.3005)."}, "notes": ["The bands, and so the gap, were made self-consistent with spin–orbit coupling, with no atom moved.", "Coordinates of k are in the reciprocal axes of the conventional cell."], "caution": "The crystal's structure or ground state is in some doubt; see the notes after the results.", "values": {"r²SCAN_gap_without_the_coupling_eV": 0.52, "r²SCAN_gap_with_the_coupling_eV": 0.52, "valence_top_at": "near k = (0.1, 0, 0.19)", "conduction_bottom_at": "zone-boundary point k = (0, 0, 1)", "valence_spin_splitting_meV": 31, "valence_spin_splitting_coefficient_α_eV_Å": 0.22, "conduction_spin_splitting_meV": 0, "conduction_spin_splitting_coefficient_α_eV_Å": 0.17}, "structure": {"cell": {"a": 5.969, "c": 11.409}, "sites": [["Hf", "2a", 0, 0, 0], ["Hf", "4d", 0, 0.5, 0.25], ["Ni", "8i", 0.2431, 0.2431, 0.1229], ["Sb", "4e", 0, 0, 0.2647], ["As", "4c", 0, 0.5, 0]], "relaxed_in": "r²SCAN", "starting_structure": "a calculated one from the Open Quantum Materials Database"}, "ground_state": {"method": "r²SCAN", "program": "dft", "energy_above_hull_meV_per_atom": 49, "magnetic_order": "none"}, "notes_on_the_results": {"notes": ["Without the coupling, the valence edge at Γ has three levels within 22 meV. With it, the second pair of levels there lies 25 meV lower than the first, and the third 29 meV lower. The closest fit to one threefold level has a split-off energy of 14 meV. That doesn't count as a value, since unrelated levels can fit so small an energy by chance.", "Without the coupling, the conduction edge at the zone-boundary point k = (0, 0, 1) has three levels within 226 meV. With it, the second pair of levels there lies 213 meV higher than the first, and the third 231 meV higher. The closest fit to one threefold level has a split-off energy of 25 meV. That doesn't count as a value, since unrelated levels can fit so small an energy by chance.", "Spins at the valence edge: the band's two branches lie 31 meV apart. The edge lies 0.151 Å⁻¹ from Γ, where time reversal makes them meet, and 3.1 meV higher than the band there. Near Γ they part by 2αk, with a linear coefficient α of 0.22 eV Å across [0 0 1] and next to nothing along it. The spins turn the opposite way to k as k goes round the point, in Dresselhaus's pattern. Their component along any one axis makes up at most 50% of their squared length, with each direction of k weighted by its splitting squared. Rashba's pattern makes up 0% of the spins' squared length, with the same weights.", "Spins at the conduction edge: the band's two branches lie within 1 meV of each other. Near the zone-boundary point k = (0, 0, 1) they part by 2αk, with a linear coefficient α of 0.17 eV Å across [0 0 1] and next to nothing along it. The spins turn the opposite way to k as k goes round the point, in Dresselhaus's pattern. Their component along any one axis makes up at most 50% of their squared length, with each direction of k weighted by its splitting squared. Rashba's pattern makes up 0% of the spins' squared length, with the same weights.", "The remaining notes are on the crystal's structure and ground state.", "Without spin–orbit coupling, a narrow gap in r²SCAN of a compound of Sb, Te, Hg or Tl can be too wide as well as too narrow."]}, "run_times": {"this_property": ["r²SCAN+SOC single point with band energies (11 atoms, 75 k-points, with a search for the band edges over many further k-points): 47 s on 16 vCPUs (AMD EPYC)."]}}